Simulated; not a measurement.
{"formula": "Fe2SbS3", "space_group": "Pm", "property": "plasma frequency and Fermi velocity", "method": {"name": "r²SCAN", "program": "The DFT code and BoltzTraP2 26.3.1", "known_error": "In our tests on 28 metals, its plasma frequencies missed the measured ones by 13% in the median and were mostly too high, most of all in the magnets Fe and FeSn, at 1.7 and 2.6 times the measured."}, "notes": ["BoltzTraP2 interpolated the bands from 788 irreducible k-points. The sums over the Fermi surface are at 300 K, without spin–orbit coupling. The plasma frequency is Drude's, unscreened. All electrons are taken to have one mean free path λ, which isn't calculated. Correlations that make electrons heavier are left out.", "These are the figures of the magnetic order that is given, and can change much with that order.", "The remaining notes are on the crystal's structure and ground state.", "Without a U, r²SCAN can turn an insulating sulfide or selenide with moments into a metal, as r²SCAN did GaV₄S₈ in our tests, though most such metals had no gap in HSE06 either.", "r²SCAN can give a metal moments that are too large, or that the real one lacks, and can choose the wrong order."], "structure": {"cell": {"a": 4.976, "b": 3.368, "c": 5.758, "beta": 96.04}, "sites": [["Fe", "1a", 0, 0, 0], ["Fe", "1b", 0.4584, 0.5, 0.5345], ["Sb", "1a", 0.7802, 0, 0.3724], ["S", "1a", 0.1931, 0, 0.661], ["S", "1b", 0.2474, 0.5, 0.1655], ["S", "1b", 0.7223, 0.5, 0.8699]], "relaxed_in": "r²SCAN", "starting_structure": "a calculated one from the Open Quantum Materials Database"}, "values": {"plasma_frequency_eV": 1.77, "rms_fermi_velocity_1e5_m_per_s": 2.93, "resistivity_times_mean_free_path_1e-16_ohm_m2": 48.4, "lowest_plasma_frequency_eV": 1.13, "highest_plasma_frequency_eV": 2.24, "resistivity_times_mean_free_path_along_best_axis_1e-16_ohm_m2": 29.1, "resistivity_times_mean_free_path_along_worst_axis_1e-16_ohm_m2": 115}, "ground_state": {"method": "r²SCAN", "program": "dft", "energy_above_hull_meV_per_atom": 146, "magnetic_order": "antiferromagnetic"}, "notes_on_the_results": {"notes": ["The plasma frequency is 2.24 eV along b, 1.76 at 6° from [101] and 1.13 at 14° from [10−1], with a root mean square of 1.77. On their own k-mesh, these sums have 0.22 states per eV and atom at the Fermi level.", "The resistivity times λ is 29.1 × 10⁻¹⁶ Ω m² along b, 52.8 at 7° from [101] and 115 at 15° from [10−1], with a harmonic mean of 48.4."]}, "run_times": {"this_property": ["r²SCAN single point with band energies, 6 runs (12 atoms, 448 k-points, spin-polarised): from 35 s (bands at 394 k-points) to 84 s (bands at 320 k-points) on 16 vCPUs, summing to 5.8 min.", "BoltzTraP2, band interpolation and Boltzmann transport, 3 runs (12 atoms): from 3 s (8 bands, 110 irreducible k-points) to 4 s (10 bands, 788 irreducible k-points) on 4 vCPUs (AMD EPYC), summing to 11 s.", "Together these used 94 vCPU-minutes."]}}